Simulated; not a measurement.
{"formula": "ZnCoAl4O8", "space_group": "F-43m", "property": "band gap and magnetic moments under pressure", "method": {"name": "r²SCAN+U (U = 2.3 eV on Co), from cells of slightly less and more volume with the shape and atoms relaxed, at 0 K", "program": "dft", "known_error": "In our tests of r²SCAN on nine mostly stiff crystals without moments, the gap's dE/d ln V was on average 1.0 eV from the measured one and its dE/dP 7 meV per GPa, though a soft crystal's error per GPa can be many times that, and those tests say nothing of a magnet's slopes."}, "notes": ["The remaining notes are on the crystal's structure and ground state.", "In our tests on oxides, the gap in r²SCAN with a U missed measured ones by 0.5 eV on average, and was about as often too wide as too narrow.", "r²SCAN+U can choose the wrong magnetic order, or give one to a crystal that really has none."], "caution": "Some of these results are doubtful; see the notes after them.", "values": {"gap_slope_with_pressure_meV_per_GPa": null, "gap_slope_with_log_volume_eV": null, "least_direct_gap_slope_with_log_volume_eV": null, "log_moment_slope_with_log_volume": 0.03, "hydrostatic_bulk_modulus_GPa": 212}, "structure": {"cell": {"a": 8.093}, "sites": [["Zn", "4a", 0, 0, 0], ["Co", "4c", 0.25, 0.25, 0.25], ["Al", "16e", 0.6249, 0.6249, 0.6249], ["O", "16e", 0.3896, 0.3896, 0.3896], ["O", "16e", 0.8608, 0.8608, 0.8608]], "relaxed_in": "r²SCAN+U (U = 2.3 eV on Co)", "starting_structure": "a calculated one, made by putting other elements into a structure from the Materials Project or the Crystallography Open Database and relaxing it with the learned potential PET-OMat"}, "ground_state": {"method": "r²SCAN+U", "program": "dft", "energy_above_hull_meV_per_atom": 1, "band_gap_eV": 4.14, "magnetic_order": "antiferromagnetic"}, "notes_on_the_results": {"notes": ["With 2% less and more volume (steps of 0.02 in ln V), and the shape and atoms relaxed, in the same magnetic order, the pressure changes by +4.42 and −4.07 GPa, which is a bulk modulus of 212 GPa.", "The r²SCAN+U gap changes by +84 meV when squeezed and by −105 meV when stretched. Those make no single slope. The squeezed side alone gives a dE/d ln V of −4.19 eV and the stretched side −5.24, and neither counts as a result.", "The least direct gap changes by +70 meV when squeezed and by −107 meV when stretched. Those make no single slope. The squeezed side alone gives a dE/d ln V of −3.49 eV and the stretched side −5.37, and neither counts as a result.", "The integral of the spin density's size, which is 0.21 μB per atom, changes by −0.05% when squeezed and by +0.05% when stretched, so d ln m/d ln V is 0.03."]}, "run_times": {"this_property": ["r²SCAN+U relaxation in a fixed cell, 5 runs (28 atoms, 150 k-points, spin-polarised): from 31 s (2 steps) to 54 s (3 steps) on 16 vCPUs (AMD EPYC), summing to 3.0 min.", "r²SCAN+U single point with band energies, 3 runs (28 atoms, 150 k-points, spin-polarised): from 20 s to 25 s (both of those: bands at 16 k-points) on 16 vCPUs (AMD EPYC), summing to 67 s.", "Together these used 67 vCPU-minutes."]}}